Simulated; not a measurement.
{"material": "amorphous Al₀.₈Be₀.₂O₁.₄ on 4H-SiC", "family": "amorphous insulators on GaN and silicon carbide", "design": {"channel": "4H-SiC", "host": "Al", "guest": "Be", "share": 0.2, "nitrogen": 0}, "what": "one periodic stack of amorphous Al₀.₈Be₀.₂O₁.₄ and 4H-SiC(0001), with two interfaces", "formula": "Al40Be10C120H24O82Si120", "method": "Quenched from the melt with the learned potential PET-MAD, and partly relaxed in r²SCAN with the channel's inner planes held. The barriers use this stack's line-up, HSE06 edges for the channel, and dielectric-dependent PBE0 edges for the vibrating glass. The channel is two mirrored halves, whose backs are capped with hydrogen and face each other across a gap.", "check_against_measurements": {"summary": "Barriers for holes were compared with 18 photoemission values from three groups, mostly of simple oxides on GaN. A change of insulator within one group's values was 0.63 eV off, against 1.03 eV for predicting no change, but among the metal oxides alone it was hardly better than predicting no change. Barriers for electrons failed the same check (1.6 eV off, no better than no change), and oxynitrides, the interface's own dipole and the other properties are unchecked.", "properties": {"barrier for holes": {"bar": "missed, with an error in a change of 0.63 eV, where 0.5 was allowed and predicting no change gives 1.03", "least_change_taken_as_resolved": "0.65 eV"}}, "failed": {"barrier for electrons": "an error in a change of 1.63 eV, against a bar of 0.50 and 1.60 for predicting no change"}}, "known_limit": "Against 12 measured cases on GaN and SiC, ten of this method's conduction edges were within about 0.8 eV, as often high as low. MgO's was about 3 eV too low, and that of an oxide of Al and Ti 1.5 eV too high. So a change in the barrier for electrons between insulators was no better than predicting none.", "caveats": ["By our own rule, a cell is partly crystallised if its cations' strongest Bragg peak is over half a perfect crystal's. Glassy ones have 0.15 to 0.4 of it, and some lie between.", "The hybrid's gaps of these glasses can miss those of real films by about 2 eV either way. Silica's is 9.9 eV against a measured 8.9 (Afanas'ev and Stesmans, 2000), and MgO's barriers on GaN are 2.3 eV for holes and 0.1 for electrons, against a measured 1.2 and 2.8 (Supardan and colleagues, 2019)."], "against_photoemission": "This very pair wasn't compared. In the check's Al₂O₃ on 4H-SiC, the insulator's conduction edge over the channel's valence edge is 0.82 eV below one group's measured value, and the barrier for holes is 0.71 eV above one group's measured value. This design may miss by another amount.", "quench_ps": 13.8, "partly_crystallised": false, "strongest_bragg_peak_of_the_cations": 0.18, "barriers_ev": {"electrons": 0.999, "holes": 3.196}, "r2scan_gap_at_one_k_point_ev": 2.858, "largest_force_left_ev_angstrom": 0.11, "structure_from_learned_potential": {"lattice_angstrom": [[9.228, 5.328, 0.0], [-9.228, 5.328, 0.0], [0.0, 0.0, 44.554]], "sites_fractional": [["Si", 0.0057, 0.5049, 0.6162], ["Si", 0.1675, 0.8351, 0.6139], ["Si", 0.0023, 0.0036, 0.6138], ["Si", 0.17, 0.3345, 0.6165], ["Si", 0.3325, 0.6736, 0.6151], ["Si", 0.3366, 0.1689, 0.6139], ["Si", 0.4938, 0.5063, 0.6169], ["Si", 0.6644, 0.8354, 0.6154], ["Si", 0.5064, 0.0047, 0.6144], ["Si", 0.6655, 0.3377, 0.6156], ["Si", 0.833, 0.6667, 0.6173], ["Si", 0.8365, 0.1699, 0.6146], ["C", 0.1676, 0.6712, 0.6003], ["C", 0.3365, 0.0016, 0.6008], ["C", 0.1693, 0.1689, 0.6005], ["C", 0.3297, 0.504, 0.6013], ["C", 0.5003, 0.8364, 0.6004], ["C", 0.4988, 0.3395, 0.6016], ["C", 0.666, 0.6681, 0.6026], ["C", 0.8338, 0.0009, 0.6011], ["C", 0.6704, 0.1717, 0.6007], ["C", 0.8353, 0.502, 0.6022], ["C", 0.9999, 0.8349, 0.6015], ["C", 0.0033, 0.3356, 0.602], ["Si", 0.1669, 0.6673, 0.5583], ["Si", 0.3339, 0.9999, 0.5583], ["Si", 0.1673, 0.1674, 0.5583], ["Si", 0.3324, 0.5005, 0.5589], ["Si", 0.4998, 0.8336, 0.5584], ["Si", 0.4997, 0.335, 0.5589], ["Si", 0.6663, 0.6664, 0.5594], ["Si", 0.8331, 0.9998, 0.5585], ["Si", 0.6676, 0.1678, 0.5585], ["Si", 0.8336, 0.5003, 0.5594], ["Si", 0.9995, 0.8331, 0.5587], ["Si", 0.0007, 0.334, 0.5591], ["C", 0.1667, 0.5, 0.5446], ["C", 0.3333, 0.8333, 0.5446], ["C", 0.1667, 1.0, 0.5446], ["C", 0.3333, 0.3333, 0.5446], ["C", 0.5, 0.6667, 0.5446], ["C", 0.5, 0.1667, 0.5446], ["C", 0.6667, 0.5, 0.5446], ["C", 0.8333, 0.8333, 0.5446], ["C", 0.6667, 1.0, 0.5446], ["C", 0.8333, 0.3333, 0.5446], ["C", 0.0, 0.6667, 0.5446], ["C", 0.0, 0.1667, 0.5446], ["Si", 0.1667, 0.5, 0.502], ["Si", 0.3333, 0.8333, 0.502], ["Si", 0.1667, 1.0, 0.502], ["Si", 0.3333, 0.3333, 0.502], ["Si", 0.5, 0.6667, 0.502], ["Si", 0.5, 0.1667, 0.502], ["Si", 0.6667, 0.5, 0.502], ["Si", 0.8333, 0.8333, 0.502], ["Si", 0.6667, 1.0, 0.502], ["Si", 0.8333, 0.3333, 0.502], ["Si", 0.0, 0.6667, 0.502], ["Si", 0.0, 0.1667, 0.502], ["C", 0.1667, 0.6667, 0.4879], ["C", 0.3333, 0.0, 0.4879], ["C", 0.1667, 0.1667, 0.4879], ["C", 0.3333, 0.5, 0.4879], ["C", 0.5, 0.8333, 0.4879], ["C", 0.5, 0.3333, 0.4879], ["C", 0.6667, 0.6667, 0.4879], ["C", 0.8333, 0.0, 0.4879], ["C", 0.6667, 0.1667, 0.4879], ["C", 0.8333, 0.5, 0.4879], ["C", 0.0, 0.8333, 0.4879], ["C", 0.0, 0.3333, 0.4879], ["Si", 0.1667, 0.6667, 0.4455], ["Si", 0.3333, 0.0, 0.4455], ["Si", 0.1667, 0.1667, 0.4455], ["Si", 0.3333, 0.5, 0.4455], ["Si", 0.5, 0.8333, 0.4455], ["Si", 0.5, 0.3333, 0.4455], ["Si", 0.6667, 0.6667, 0.4455], ["Si", 0.8333, 0.0, 0.4455], ["Si", 0.6667, 0.1667, 0.4455], ["Si", 0.8333, 0.5, 0.4455], ["Si", 0.0, 0.8333, 0.4455], ["Si", 0.0, 0.3333, 0.4455], ["C", 1.0, 0.5, 0.4315], ["C", 0.1667, 0.8333, 0.4315], ["C", 0.0, 0.0, 0.4315], ["C", 0.1667, 0.3333, 0.4315], ["C", 0.3333, 0.6667, 0.4315], ["C", 0.3333, 0.1667, 0.4315], ["C", 0.5, 0.5, 0.4315], ["C", 0.6667, 0.8333, 0.4315], ["C", 0.5, 1.0, 0.4315], ["C", 0.6667, 0.3333, 0.4315], ["C", 0.8333, 0.6667, 0.4315], ["C", 0.8333, 0.1667, 0.4315], ["Si", 1.0, 0.5, 0.389], ["Si", 0.1667, 0.8333, 0.389], ["Si", 0.0, 0.0, 0.389], ["Si", 0.1667, 0.3333, 0.389], ["Si", 0.3333, 0.6667, 0.389], ["Si", 0.3333, 0.1667, 0.389], ["Si", 0.5, 0.5, 0.389], ["Si", 0.6667, 0.8333, 0.389], ["Si", 0.5, 1.0, 0.389], ["Si", 0.6667, 0.3333, 0.389], ["Si", 0.8333, 0.6667, 0.389], ["Si", 0.8333, 0.1667, 0.389], ["C", 0.1667, 0.6667, 0.3749], ["C", 0.3333, 0.0, 0.3749], ["C", 0.1667, 0.1667, 0.3749], ["C", 0.3333, 0.5, 0.3749], ["C", 0.5, 0.8333, 0.3749], ["C", 0.5, 0.3333, 0.3749], ["C", 0.6667, 0.6667, 0.3749], ["C", 0.8333, 0.0, 0.3749], ["C", 0.6667, 0.1667, 0.3749], ["C", 0.8333, 0.5, 0.3749], ["C", 0.0, 0.8333, 0.3749], ["C", 0.0, 0.3333, 0.3749], ["H", 0.1667, 0.6667, 0.3509], ["H", 0.3333, 0.0, 0.3509], ["H", 0.1667, 0.1667, 0.3509], ["H", 0.3333, 0.5, 0.3509], ["H", 0.5, 0.8333, 0.3509], ["H", 0.5, 0.3333, 0.3509], ["H", 0.6667, 0.6667, 0.3509], ["H", 0.8333, 0.0, 0.3509], ["H", 0.6667, 0.1667, 0.3509], ["H", 0.8333, 0.5, 0.3509], ["H", 0.0, 0.8333, 0.3509], ["H", 0.0, 0.3333, 0.3509], ["Si", 0.9924, 0.498, 0.0041], ["Si", 0.1671, 0.8413, 0.9988], ["Si", 0.9979, 0.0069, 0.9995], ["Si", 0.1635, 0.3373, 0.001], ["Si", 0.3266, 0.6676, 0.999], ["Si", 0.3359, 0.1707, 0.9999], ["Si", 0.5041, 0.5045, 0.0001], ["Si", 0.6645, 0.832, 0.9998], ["Si", 0.4949, 0.9961, 0.9986], ["Si", 0.6667, 0.3366, 0.9998], ["Si", 0.8313, 0.6672, 0.0005], ["Si", 0.8305, 0.1676, 0.9997], ["C", 0.163, 0.67, 0.014], ["C", 0.3324, 0.0027, 0.0142], ["C", 0.1665, 0.1703, 0.0134], ["C", 0.3339, 0.5036, 0.0125], ["C", 0.4961, 0.8306, 0.0135], ["C", 0.5009, 0.3372, 0.0144], ["C", 0.6671, 0.668, 0.0149], ["C", 0.8304, 0.001, 0.014], ["C", 0.663, 0.1668, 0.0126], ["C", 0.829, 0.5016, 0.0156], ["C", 0.9984, 0.8376, 0.0125], ["C", 0.9971, 0.3331, 0.0159], ["Si", 0.1669, 0.6682, 0.0566], ["Si", 0.3333, 0.0004, 0.0563], ["Si", 0.1666, 0.1671, 0.0563], ["Si", 0.3339, 0.5011, 0.0561], ["Si", 0.4991, 0.8326, 0.0561], ["Si", 0.5004, 0.334, 0.0565], ["Si", 0.6667, 0.6667, 0.0568], ["Si", 0.8327, 0.0001, 0.0563], ["Si", 0.6656, 0.1664, 0.0558], ["Si", 0.8319, 0.5, 0.0574], ["Si", 0.9999, 0.8344, 0.056], ["Si", 0.9993, 0.3326, 0.0573], ["C", 0.1667, 0.5, 0.0705], ["C", 0.3333, 0.8333, 0.0705], ["C", 0.1667, 1.0, 0.0705], ["C", 0.3333, 0.3333, 0.0705], ["C", 0.5, 0.6667, 0.0705], ["C", 0.5, 0.1667, 0.0705], ["C", 0.6667, 0.5, 0.0705], ["C", 0.8333, 0.8333, 0.0705], ["C", 0.6667, 1.0, 0.0705], ["C", 0.8333, 0.3333, 0.0705], ["C", 0.0, 0.6667, 0.0705], ["C", 0.0, 0.1667, 0.0705], ["Si", 0.1667, 0.5, 0.113], ["Si", 0.3333, 0.8333, 0.113], ["Si", 0.1667, 1.0, 0.113], ["Si", 0.3333, 0.3333, 0.113], ["Si", 0.5, 0.6667, 0.113], ["Si", 0.5, 0.1667, 0.113], ["Si", 0.6667, 0.5, 0.113], ["Si", 0.8333, 0.8333, 0.113], ["Si", 0.6667, 1.0, 0.113], ["Si", 0.8333, 0.3333, 0.113], ["Si", 0.0, 0.6667, 0.113], ["Si", 0.0, 0.1667, 0.113], ["C", 0.1667, 0.6667, 0.1272], ["C", 0.3333, 0.0, 0.1272], ["C", 0.1667, 0.1667, 0.1272], ["C", 0.3333, 0.5, 0.1272], ["C", 0.5, 0.8333, 0.1272], ["C", 0.5, 0.3333, 0.1272], ["C", 0.6667, 0.6667, 0.1272], ["C", 0.8333, 0.0, 0.1272], ["C", 0.6667, 0.1667, 0.1272], ["C", 0.8333, 0.5, 0.1272], ["C", 0.0, 0.8333, 0.1272], ["C", 0.0, 0.3333, 0.1272], ["Si", 0.1667, 0.6667, 0.1695], ["Si", 0.3333, 0.0, 0.1695], ["Si", 0.1667, 0.1667, 0.1695], ["Si", 0.3333, 0.5, 0.1695], ["Si", 0.5, 0.8333, 0.1695], ["Si", 0.5, 0.3333, 0.1695], ["Si", 0.6667, 0.6667, 0.1695], ["Si", 0.8333, 0.0, 0.1695], ["Si", 0.6667, 0.1667, 0.1695], ["Si", 0.8333, 0.5, 0.1695], ["Si", 0.0, 0.8333, 0.1695], ["Si", 0.0, 0.3333, 0.1695], ["C", 1.0, 0.5, 0.1835], ["C", 0.1667, 0.8333, 0.1835], ["C", 0.0, 0.0, 0.1835], ["C", 0.1667, 0.3333, 0.1835], ["C", 0.3333, 0.6667, 0.1835], ["C", 0.3333, 0.1667, 0.1835], ["C", 0.5, 0.5, 0.1835], ["C", 0.6667, 0.8333, 0.1835], ["C", 0.5, 1.0, 0.1835], ["C", 0.6667, 0.3333, 0.1835], ["C", 0.8333, 0.6667, 0.1835], ["C", 0.8333, 0.1667, 0.1835], ["Si", 1.0, 0.5, 0.226], ["Si", 0.1667, 0.8333, 0.226], ["Si", 0.0, 0.0, 0.226], ["Si", 0.1667, 0.3333, 0.226], ["Si", 0.3333, 0.6667, 0.226], ["Si", 0.3333, 0.1667, 0.226], ["Si", 0.5, 0.5, 0.226], ["Si", 0.6667, 0.8333, 0.226], ["Si", 0.5, 1.0, 0.226], ["Si", 0.6667, 0.3333, 0.226], ["Si", 0.8333, 0.6667, 0.226], ["Si", 0.8333, 0.1667, 0.226], ["C", 0.1667, 0.6667, 0.2402], ["C", 0.3333, 0.0, 0.2402], ["C", 0.1667, 0.1667, 0.2402], ["C", 0.3333, 0.5, 0.2402], ["C", 0.5, 0.8333, 0.2402], ["C", 0.5, 0.3333, 0.2402], ["C", 0.6667, 0.6667, 0.2402], ["C", 0.8333, 0.0, 0.2402], ["C", 0.6667, 0.1667, 0.2402], ["C", 0.8333, 0.5, 0.2402], ["C", 0.0, 0.8333, 0.2402], ["C", 0.0, 0.3333, 0.2402], ["H", 0.1667, 0.6667, 0.2642], ["H", 0.3333, 0.0, 0.2642], ["H", 0.1667, 0.1667, 0.2642], ["H", 0.3333, 0.5, 0.2642], ["H", 0.5, 0.8333, 0.2642], ["H", 0.5, 0.3333, 0.2642], ["H", 0.6667, 0.6667, 0.2642], ["H", 0.8333, 0.0, 0.2642], ["H", 0.6667, 0.1667, 0.2642], ["H", 0.8333, 0.5, 0.2642], ["H", 0.0, 0.8333, 0.2642], ["H", 0.0, 0.3333, 0.2642], ["O", 0.448, 0.7759, 0.8541], ["O", 0.7076, 0.4761, 0.7086], ["Al", 0.4894, 0.3601, 0.7642], ["O", 0.8807, 0.4606, 0.8522], ["Al", 0.8849, 0.0638, 0.8718], ["Al", 0.5047, 0.3361, 0.9462], ["Be", 0.2166, 0.9223, 0.93], ["O", 0.842, 0.1728, 0.9636], ["O", 0.7239, 0.2408, 0.8001], ["O", 0.4033, 0.08, 0.7022], ["Al", 0.4876, 0.6956, 0.6764], ["Al", 0.9757, 0.6476, 0.8419], ["O", 0.401, 0.3486, 0.7002], ["Al", 0.9897, 0.2068, 0.9419], ["Al", 0.4406, 0.9388, 0.7178], ["O", 0.7196, 0.8989, 0.8696], ["Al", 0.7284, 0.3295, 0.7233], ["Be", 0.7062, 0.7924, 0.8939], ["O", 0.8772, 0.9198, 0.8066], ["Al", 0.6654, 0.6756, 0.9415], ["O", 0.1389, 0.2051, 0.807], ["Be", 0.5656, 0.5009, 0.7089], ["Al", 0.1478, 0.3661, 0.796], ["O", 0.2938, 0.5402, 0.8091], ["Al", 0.4342, 0.6416, 0.8791], ["Be", 0.8602, 0.2822, 0.7781], ["O", 0.484, 0.9885, 0.7549], ["O", 0.043, 0.6024, 0.9217], ["O", 0.8234, 0.6536, 0.9629], ["Al", 0.4752, 0.1719, 0.8422], ["Al", 0.5292, 0.1725, 0.672], ["O", 0.0025, 0.0326, 0.9624], ["O", 0.0199, 0.0394, 0.8554], ["O", 0.9585, 0.7019, 0.8057], ["O", 0.3361, 0.1455, 0.6512], ["O", 0.0456, 0.3596, 0.9175], ["O", 0.3298, 0.5465, 0.6978], ["Al", 0.1806, 0.6914, 0.8967], ["Al", 0.862, 0.5274, 0.9412], ["O", 0.4539, 0.5149, 0.8564], ["O", 0.0378, 0.5283, 0.6516], ["O", 0.5131, 0.5156, 0.7459], ["Al", 0.3412, 0.5181, 0.7358], ["O", 0.6426, 0.3276, 0.6514], ["Al", 0.986, 0.1494, 0.6746], ["O", 0.4224, 0.6764, 0.7597], ["O", 0.5827, 0.349, 0.8556], ["O", 0.0609, 0.2594, 0.7051], ["O", 0.1449, 0.659, 0.7663], ["O", 0.8147, 0.6605, 0.8522], ["O", 0.6719, 0.1803, 0.6978], ["O", 0.6658, 0.811, 0.964], ["O", 0.5454, 0.8737, 0.6993], ["O", 0.6433, 0.842, 0.6516], ["O", 0.6374, 0.9538, 0.8062], ["Al", 0.969, 0.9474, 0.9274], ["Al", 0.1205, 0.715, 0.7315], ["Al", 0.7743, 0.9696, 0.7821], ["O", 0.9483, 0.0871, 0.9095], ["Be", 0.5792, 0.6856, 0.7645], ["O", 0.9893, 0.3676, 0.8049], ["Al", 0.8065, 0.7356, 0.8153], ["O", 0.6024, 0.2914, 0.7542], ["Al", 0.7447, 0.8379, 0.7137], ["O", 0.1674, 0.8399, 0.6525], ["O", 0.5264, 0.5078, 0.9623], ["O", 0.3171, 0.2014, 0.7554], ["O", 0.3571, 0.1888, 0.9638], ["O", 0.5292, 0.0248, 0.6515], ["O", 0.8424, 0.1555, 0.6516], ["Al", 0.3166, 0.1741, 0.7165], ["O", 0.4359, 0.1424, 0.8039], ["O", 0.8816, 0.3527, 0.7442], ["Al", 0.7408, 0.4847, 0.8719], ["O", 0.2835, 0.8154, 0.8069], ["O", 0.3021, 0.8521, 0.915], ["O", 0.3326, 0.695, 0.6523], ["O", 0.27, 0.7833, 0.7075], ["O", 0.6243, 0.6539, 0.8007], ["Al", 0.1668, 0.6784, 0.6732], ["Be", 0.0386, 0.0332, 0.8184], ["Al", 0.3014, 0.6848, 0.7848], ["O", 0.8899, 0.7983, 0.7118], ["Al", 0.1297, 0.8229, 0.787], ["O", 0.805, 0.1537, 0.8537], ["O", 0.1368, 0.9868, 0.9112], ["O", 0.8165, 0.7939, 0.9161], ["Al", 0.5603, 0.1344, 0.7787], ["O", 0.9704, 0.4824, 0.9675], ["O", 0.4214, 0.3683, 0.8], ["Al", 0.9976, 0.2765, 0.7381], ["O", 0.292, 0.6619, 0.9611], ["O", 0.7111, 0.8345, 0.7534], ["O", 0.0092, 0.6327, 0.7006], ["Be", 0.0387, 0.9056, 0.7234], ["O", 0.3221, 0.1589, 0.8595], ["O", 0.7603, 0.5065, 0.9096], ["Al", 0.847, 0.3045, 0.8308], ["O", 0.4676, 0.3405, 0.9101], ["Al", 0.2776, 0.1646, 0.7952], ["Al", 0.1719, 0.0007, 0.6666], ["Be", 0.3238, 0.4152, 0.6759], ["O", 0.6733, 0.3593, 0.9624], ["O", 0.2558, 0.5724, 0.8929], ["O", 0.1755, 0.3954, 0.7562], ["Be", 0.3478, 0.8331, 0.9483], ["O", 0.0234, 0.0186, 0.6515], ["O", 0.4893, 0.0209, 0.8522], ["O", 0.4642, 0.5207, 0.6527], ["O", 0.1513, 0.9821, 0.8055], ["Al", 0.6829, 0.0201, 0.6759], ["O", 0.1509, 0.7412, 0.8602], ["O", 0.4726, 0.9642, 0.9632], ["Be", 0.1705, 0.3996, 0.896], ["O", 0.8263, 0.0089, 0.6959], ["O", 0.5604, 0.677, 0.9073], ["O", 0.146, 0.3504, 0.9642], ["Al", 0.4544, 0.5293, 0.817], ["O", 0.1738, 0.3153, 0.6534], ["O", 0.2222, 0.2991, 0.8849], ["O", 0.143, 0.0378, 0.7036], ["O", 0.1043, 0.8583, 0.7487], ["O", 0.6162, 0.6656, 0.6987], ["O", 0.8379, 0.6685, 0.6533], ["Al", 0.1197, 0.506, 0.9446], ["Al", 0.1657, 0.1107, 0.8805], ["Al", 0.8473, 0.6366, 0.6911], ["O", 0.179, 0.8551, 0.9622], ["Al", 0.3342, 0.8456, 0.8441], ["O", 0.887, 0.1464, 0.7671], ["Al", 0.6229, 0.9598, 0.8449], ["Al", 0.4145, 0.3468, 0.8749]]}, "structure_after_r2scan": {"lattice_angstrom": [[9.228, 5.328, 0.0], [-9.228, 5.328, 0.0], [0.0, 0.0, 44.554]], "sites_fractional": [["Si", 0.0061, 0.5019, 0.6158], ["Si", 0.1679, 0.8319, 0.6135], ["Si", 0.0025, 0.0008, 0.6134], ["Si", 0.1701, 0.3321, 0.6161], ["Si", 0.3334, 0.6707, 0.6148], ["Si", 0.3361, 0.1656, 0.6142], ["Si", 0.4944, 0.5032, 0.6166], ["Si", 0.665, 0.8324, 0.615], ["Si", 0.507, 0.0019, 0.6142], ["Si", 0.6658, 0.3347, 0.6154], ["Si", 0.8337, 0.6637, 0.6171], ["Si", 0.8371, 0.1671, 0.6144], ["C", 0.1683, 0.6686, 0.6001], ["C", 0.3369, 0.9991, 0.6008], ["C", 0.1695, 0.1665, 0.6004], ["C", 0.3305, 0.5017, 0.601], ["C", 0.501, 0.834, 0.6003], ["C", 0.4988, 0.3365, 0.6017], ["C", 0.6669, 0.6656, 0.6025], ["C", 0.8341, 0.9984, 0.601], ["C", 0.6709, 0.1694, 0.6007], ["C", 0.8355, 0.4994, 0.6021], ["C", 0.0001, 0.8324, 0.6015], ["C", 0.0032, 0.3332, 0.6018], ["Si", 0.1671, 0.667, 0.5582], ["Si", 0.3341, 0.9995, 0.5584], ["Si", 0.1675, 0.1671, 0.5584], ["Si", 0.3324, 0.5001, 0.5588], ["Si", 0.4998, 0.8332, 0.5583], ["Si", 0.4995, 0.3344, 0.559], ["Si", 0.6665, 0.6659, 0.5594], ["Si", 0.8332, 0.9993, 0.5585], ["Si", 0.6679, 0.1675, 0.5585], ["Si", 0.8336, 0.4996, 0.5593], ["Si", 0.9995, 0.8327, 0.5587], ["Si", 0.0006, 0.3335, 0.559], ["C", 0.1667, 0.5, 0.5446], ["C", 0.3333, 0.8333, 0.5446], ["C", 0.1667, 1.0, 0.5446], ["C", 0.3333, 0.3333, 0.5446], ["C", 0.5, 0.6667, 0.5446], ["C", 0.5, 0.1667, 0.5446], ["C", 0.6667, 0.5, 0.5446], ["C", 0.8333, 0.8333, 0.5446], ["C", 0.6667, 1.0, 0.5446], ["C", 0.8333, 0.3333, 0.5446], ["C", 0.0, 0.6667, 0.5446], ["C", 0.0, 0.1667, 0.5446], ["Si", 0.1667, 0.5, 0.502], ["Si", 0.3333, 0.8333, 0.502], ["Si", 0.1667, 1.0, 0.502], ["Si", 0.3333, 0.3333, 0.502], ["Si", 0.5, 0.6667, 0.502], ["Si", 0.5, 0.1667, 0.502], ["Si", 0.6667, 0.5, 0.502], ["Si", 0.8333, 0.8333, 0.502], ["Si", 0.6667, 1.0, 0.502], ["Si", 0.8333, 0.3333, 0.502], ["Si", 0.0, 0.6667, 0.502], ["Si", 0.0, 0.1667, 0.502], ["C", 0.1667, 0.6667, 0.4879], ["C", 0.3333, 0.0, 0.4879], ["C", 0.1667, 0.1667, 0.4879], ["C", 0.3333, 0.5, 0.4879], ["C", 0.5, 0.8333, 0.4879], ["C", 0.5, 0.3333, 0.4879], ["C", 0.6667, 0.6667, 0.4879], ["C", 0.8333, 0.0, 0.4879], ["C", 0.6667, 0.1667, 0.4879], ["C", 0.8333, 0.5, 0.4879], ["C", 0.0, 0.8333, 0.4879], ["C", 0.0, 0.3333, 0.4879], ["Si", 0.1667, 0.6667, 0.4455], ["Si", 0.3333, 0.0, 0.4455], ["Si", 0.1667, 0.1667, 0.4455], ["Si", 0.3333, 0.5, 0.4455], ["Si", 0.5, 0.8333, 0.4455], ["Si", 0.5, 0.3333, 0.4455], ["Si", 0.6667, 0.6667, 0.4455], ["Si", 0.8333, 0.0, 0.4455], ["Si", 0.6667, 0.1667, 0.4455], ["Si", 0.8333, 0.5, 0.4455], ["Si", 0.0, 0.8333, 0.4455], ["Si", 0.0, 0.3333, 0.4455], ["C", 1.0, 0.5, 0.4315], ["C", 0.1667, 0.8333, 0.4315], ["C", 0.0, 0.0, 0.4315], ["C", 0.1667, 0.3333, 0.4315], ["C", 0.3333, 0.6667, 0.4315], ["C", 0.3333, 0.1667, 0.4315], ["C", 0.5, 0.5, 0.4315], ["C", 0.6667, 0.8333, 0.4315], ["C", 0.5, 1.0, 0.4315], ["C", 0.6667, 0.3333, 0.4315], ["C", 0.8333, 0.6667, 0.4315], ["C", 0.8333, 0.1667, 0.4315], ["Si", 1.0, 0.5, 0.389], ["Si", 0.1667, 0.8333, 0.389], ["Si", 0.0, 0.0, 0.389], ["Si", 0.1667, 0.3333, 0.389], ["Si", 0.3333, 0.6667, 0.389], ["Si", 0.3333, 0.1667, 0.389], ["Si", 0.5, 0.5, 0.389], ["Si", 0.6667, 0.8333, 0.389], ["Si", 0.5, 1.0, 0.389], ["Si", 0.6667, 0.3333, 0.389], ["Si", 0.8333, 0.6667, 0.389], ["Si", 0.8333, 0.1667, 0.389], ["C", 0.1667, 0.6667, 0.3749], ["C", 0.3333, 0.0, 0.3749], ["C", 0.1667, 0.1667, 0.3749], ["C", 0.3333, 0.5, 0.3749], ["C", 0.5, 0.8333, 0.3749], ["C", 0.5, 0.3333, 0.3749], ["C", 0.6667, 0.6667, 0.3749], ["C", 0.8333, 0.0, 0.3749], ["C", 0.6667, 0.1667, 0.3749], ["C", 0.8333, 0.5, 0.3749], ["C", 0.0, 0.8333, 0.3749], ["C", 0.0, 0.3333, 0.3749], ["H", 0.1667, 0.6667, 0.3509], ["H", 0.3333, 0.0, 0.3509], ["H", 0.1667, 0.1667, 0.3509], ["H", 0.3333, 0.5, 0.3509], ["H", 0.5, 0.8333, 0.3509], ["H", 0.5, 0.3333, 0.3509], ["H", 0.6667, 0.6667, 0.3509], ["H", 0.8333, 0.0, 0.3509], ["H", 0.6667, 0.1667, 0.3509], ["H", 0.8333, 0.5, 0.3509], ["H", 0.0, 0.8333, 0.3509], ["H", 0.0, 0.3333, 0.3509], ["Si", 0.9933, 0.4953, 0.004], ["Si", 0.1651, 0.8382, 0.9983], ["Si", 0.9987, 0.0038, 0.9998], ["Si", 0.1637, 0.334, 0.0014], ["Si", 0.3273, 0.6644, 0.9993], ["Si", 0.3357, 0.1681, 0.9998], ["Si", 0.5039, 0.5014, 0.0002], ["Si", 0.6653, 0.8294, 0.9996], ["Si", 0.4945, 0.9929, 0.9984], ["Si", 0.6671, 0.3336, 0.9999], ["Si", 0.8318, 0.6639, 0.0007], ["Si", 0.8314, 0.165, 0.9992], ["C", 0.1632, 0.6677, 0.0136], ["C", 0.3321, 0.9999, 0.0138], ["C", 0.1669, 0.1677, 0.0136], ["C", 0.3341, 0.5008, 0.0128], ["C", 0.4972, 0.8287, 0.0134], ["C", 0.501, 0.3346, 0.0144], ["C", 0.6672, 0.6655, 0.0147], ["C", 0.8308, 0.9986, 0.0138], ["C", 0.6632, 0.1638, 0.0123], ["C", 0.8299, 0.4989, 0.0156], ["C", 0.9977, 0.8347, 0.0128], ["C", 0.9972, 0.3307, 0.0159], ["Si", 0.1668, 0.6679, 0.0564], ["Si", 0.3331, 0.9999, 0.056], ["Si", 0.1666, 0.1666, 0.0563], ["Si", 0.334, 0.5006, 0.0562], ["Si", 0.4992, 0.8322, 0.056], ["Si", 0.5005, 0.3335, 0.0565], ["Si", 0.6668, 0.6663, 0.0567], ["Si", 0.8327, 0.9996, 0.0562], ["Si", 0.6657, 0.1658, 0.0557], ["Si", 0.832, 0.4996, 0.0573], ["Si", 0.9996, 0.8338, 0.056], ["Si", 0.9991, 0.332, 0.0573], ["C", 0.1667, 0.5, 0.0705], ["C", 0.3333, 0.8333, 0.0705], ["C", 0.1667, 1.0, 0.0705], ["C", 0.3333, 0.3333, 0.0705], ["C", 0.5, 0.6667, 0.0705], ["C", 0.5, 0.1667, 0.0705], ["C", 0.6667, 0.5, 0.0705], ["C", 0.8333, 0.8333, 0.0705], ["C", 0.6667, 1.0, 0.0705], ["C", 0.8333, 0.3333, 0.0705], ["C", 0.0, 0.6667, 0.0705], ["C", 0.0, 0.1667, 0.0705], ["Si", 0.1667, 0.5, 0.113], ["Si", 0.3333, 0.8333, 0.113], ["Si", 0.1667, 1.0, 0.113], ["Si", 0.3333, 0.3333, 0.113], ["Si", 0.5, 0.6667, 0.113], ["Si", 0.5, 0.1667, 0.113], ["Si", 0.6667, 0.5, 0.113], ["Si", 0.8333, 0.8333, 0.113], ["Si", 0.6667, 1.0, 0.113], ["Si", 0.8333, 0.3333, 0.113], ["Si", 0.0, 0.6667, 0.113], ["Si", 0.0, 0.1667, 0.113], ["C", 0.1667, 0.6667, 0.1272], ["C", 0.3333, 0.0, 0.1272], ["C", 0.1667, 0.1667, 0.1272], ["C", 0.3333, 0.5, 0.1272], ["C", 0.5, 0.8333, 0.1272], ["C", 0.5, 0.3333, 0.1272], ["C", 0.6667, 0.6667, 0.1272], ["C", 0.8333, 0.0, 0.1272], ["C", 0.6667, 0.1667, 0.1272], ["C", 0.8333, 0.5, 0.1272], ["C", 0.0, 0.8333, 0.1272], ["C", 0.0, 0.3333, 0.1272], ["Si", 0.1667, 0.6667, 0.1695], ["Si", 0.3333, 0.0, 0.1695], ["Si", 0.1667, 0.1667, 0.1695], ["Si", 0.3333, 0.5, 0.1695], ["Si", 0.5, 0.8333, 0.1695], ["Si", 0.5, 0.3333, 0.1695], ["Si", 0.6667, 0.6667, 0.1695], ["Si", 0.8333, 0.0, 0.1695], ["Si", 0.6667, 0.1667, 0.1695], ["Si", 0.8333, 0.5, 0.1695], ["Si", 0.0, 0.8333, 0.1695], ["Si", 0.0, 0.3333, 0.1695], ["C", 1.0, 0.5, 0.1835], ["C", 0.1667, 0.8333, 0.1835], ["C", 0.0, 0.0, 0.1835], ["C", 0.1667, 0.3333, 0.1835], ["C", 0.3333, 0.6667, 0.1835], ["C", 0.3333, 0.1667, 0.1835], ["C", 0.5, 0.5, 0.1835], ["C", 0.6667, 0.8333, 0.1835], ["C", 0.5, 1.0, 0.1835], ["C", 0.6667, 0.3333, 0.1835], ["C", 0.8333, 0.6667, 0.1835], ["C", 0.8333, 0.1667, 0.1835], ["Si", 1.0, 0.5, 0.226], ["Si", 0.1667, 0.8333, 0.226], ["Si", 0.0, 0.0, 0.226], ["Si", 0.1667, 0.3333, 0.226], ["Si", 0.3333, 0.6667, 0.226], ["Si", 0.3333, 0.1667, 0.226], ["Si", 0.5, 0.5, 0.226], ["Si", 0.6667, 0.8333, 0.226], ["Si", 0.5, 1.0, 0.226], ["Si", 0.6667, 0.3333, 0.226], ["Si", 0.8333, 0.6667, 0.226], ["Si", 0.8333, 0.1667, 0.226], ["C", 0.1667, 0.6667, 0.2402], ["C", 0.3333, 0.0, 0.2402], ["C", 0.1667, 0.1667, 0.2402], ["C", 0.3333, 0.5, 0.2402], ["C", 0.5, 0.8333, 0.2402], ["C", 0.5, 0.3333, 0.2402], ["C", 0.6667, 0.6667, 0.2402], ["C", 0.8333, 0.0, 0.2402], ["C", 0.6667, 0.1667, 0.2402], ["C", 0.8333, 0.5, 0.2402], ["C", 0.0, 0.8333, 0.2402], ["C", 0.0, 0.3333, 0.2402], ["H", 0.1667, 0.6667, 0.2642], ["H", 0.3333, 0.0, 0.2642], ["H", 0.1667, 0.1667, 0.2642], ["H", 0.3333, 0.5, 0.2642], ["H", 0.5, 0.8333, 0.2642], ["H", 0.5, 0.3333, 0.2642], ["H", 0.6667, 0.6667, 0.2642], ["H", 0.8333, 0.0, 0.2642], ["H", 0.6667, 0.1667, 0.2642], ["H", 0.8333, 0.5, 0.2642], ["H", 0.0, 0.8333, 0.2642], ["H", 0.0, 0.3333, 0.2642], ["O", 0.457, 0.7613, 0.8539], ["O", 0.7135, 0.4658, 0.7083], ["Al", 0.5006, 0.3486, 0.764], ["O", 0.891, 0.4472, 0.8516], ["Al", 0.894, 0.0511, 0.8717], ["Al", 0.5064, 0.3322, 0.9466], ["Be", 0.2236, 0.9104, 0.9306], ["O", 0.8449, 0.1683, 0.9631], ["O", 0.7351, 0.2256, 0.7995], ["O", 0.4163, 0.0787, 0.7026], ["Al", 0.4901, 0.6884, 0.6762], ["Al", 0.9858, 0.6338, 0.8415], ["O", 0.4024, 0.3424, 0.7004], ["Al", 0.9927, 0.1948, 0.9421], ["Al", 0.4439, 0.9303, 0.7176], ["O", 0.7296, 0.8858, 0.8693], ["Al", 0.7396, 0.3212, 0.7232], ["Be", 0.7159, 0.7825, 0.8942], ["O", 0.8897, 0.9053, 0.8055], ["Al", 0.6703, 0.6722, 0.9423], ["O", 0.1496, 0.1904, 0.8065], ["Be", 0.5722, 0.4927, 0.7087], ["Al", 0.1583, 0.3514, 0.7957], ["O", 0.3037, 0.5259, 0.8087], ["Al", 0.4425, 0.6272, 0.8789], ["Be", 0.8712, 0.2676, 0.7779], ["O", 0.4888, 0.9763, 0.7547], ["O", 0.0502, 0.5919, 0.9213], ["O", 0.8236, 0.6468, 0.963], ["Al", 0.4847, 0.1579, 0.8423], ["Al", 0.5405, 0.1684, 0.6724], ["O", 0.0058, 0.0296, 0.9623], ["O", 0.0291, 0.0273, 0.8549], ["O", 0.9691, 0.6879, 0.8053], ["O", 0.3328, 0.1392, 0.6513], ["O", 0.0519, 0.3478, 0.9172], ["O", 0.333, 0.5398, 0.6978], ["Al", 0.1896, 0.6789, 0.8967], ["Al", 0.8689, 0.5245, 0.9411], ["O", 0.4645, 0.5022, 0.8561], ["O", 0.0403, 0.5233, 0.6512], ["O", 0.5236, 0.5038, 0.7456], ["Al", 0.3493, 0.5026, 0.7352], ["O", 0.6439, 0.3226, 0.6513], ["Al", 0.9884, 0.1439, 0.6739], ["O", 0.4306, 0.6613, 0.7592], ["O", 0.5923, 0.335, 0.8556], ["O", 0.0723, 0.2433, 0.7052], ["O", 0.1549, 0.6452, 0.7654], ["O", 0.8244, 0.6461, 0.8515], ["O", 0.6835, 0.1749, 0.6971], ["O", 0.6656, 0.8073, 0.9638], ["O", 0.548, 0.8659, 0.699], ["O", 0.6448, 0.8367, 0.6513], ["O", 0.6475, 0.9368, 0.8062], ["Al", 0.9814, 0.9387, 0.9281], ["Al", 0.1258, 0.701, 0.7312], ["Al", 0.7842, 0.9553, 0.7819], ["O", 0.9585, 0.0767, 0.9093], ["Be", 0.588, 0.6731, 0.764], ["O", 0.9996, 0.3521, 0.8046], ["Al", 0.8171, 0.7217, 0.8147], ["O", 0.6147, 0.2814, 0.7543], ["Al", 0.7515, 0.8288, 0.7131], ["O", 0.167, 0.8336, 0.6521], ["O", 0.527, 0.5039, 0.9623], ["O", 0.3286, 0.1901, 0.7551], ["O", 0.3567, 0.1865, 0.9637], ["O", 0.5327, 0.0202, 0.6513], ["O", 0.8447, 0.1499, 0.6514], ["Al", 0.3218, 0.1661, 0.716], ["O", 0.4474, 0.1307, 0.8039], ["O", 0.8918, 0.3391, 0.7439], ["Al", 0.7511, 0.4715, 0.8715], ["O", 0.2916, 0.799, 0.8065], ["O", 0.3094, 0.8392, 0.9156], ["O", 0.3347, 0.6904, 0.652], ["O", 0.2732, 0.7788, 0.7066], ["O", 0.6353, 0.6406, 0.8002], ["Al", 0.17, 0.6743, 0.6723], ["Be", 0.0499, 0.0191, 0.818], ["Al", 0.3099, 0.6694, 0.7842], ["O", 0.8961, 0.7887, 0.7111], ["Al", 0.1395, 0.8088, 0.7867], ["O", 0.8134, 0.1395, 0.8533], ["O", 0.1462, 0.976, 0.9106], ["O", 0.8247, 0.7875, 0.917], ["Al", 0.5701, 0.1226, 0.7784], ["O", 0.973, 0.4779, 0.9673], ["O", 0.4322, 0.3558, 0.7998], ["Al", 0.0072, 0.262, 0.7378], ["O", 0.2972, 0.6558, 0.961], ["O", 0.7187, 0.8225, 0.7527], ["O", 0.0127, 0.6214, 0.7005], ["Be", 0.0446, 0.893, 0.7237], ["O", 0.3322, 0.1472, 0.8596], ["O", 0.7724, 0.497, 0.9088], ["Al", 0.8573, 0.2905, 0.8304], ["O", 0.4793, 0.3373, 0.9101], ["Al", 0.2888, 0.1514, 0.795], ["Al", 0.1705, 0.9933, 0.6661], ["Be", 0.3245, 0.4097, 0.6755], ["O", 0.673, 0.3536, 0.9626], ["O", 0.2646, 0.5597, 0.8928], ["O", 0.1851, 0.3805, 0.7559], ["Be", 0.3708, 0.822, 0.9465], ["O", 0.0238, 0.0136, 0.6513], ["O", 0.4979, 0.0059, 0.8516], ["O", 0.4649, 0.5166, 0.6524], ["O", 0.1633, 0.9687, 0.8052], ["Al", 0.686, 0.0107, 0.6755], ["O", 0.1609, 0.7277, 0.86], ["O", 0.4726, 0.9599, 0.9628], ["Be", 0.1777, 0.3867, 0.8962], ["O", 0.8299, 0.0001, 0.6953], ["O", 0.5689, 0.6687, 0.9074], ["O", 0.1474, 0.3447, 0.9646], ["Al", 0.4655, 0.5168, 0.8167], ["O", 0.1737, 0.3127, 0.6529], ["O", 0.2311, 0.2878, 0.8845], ["O", 0.1503, 0.0236, 0.7039], ["O", 0.1063, 0.8412, 0.7488], ["O", 0.6203, 0.6573, 0.6984], ["O", 0.8401, 0.6621, 0.6532], ["Al", 0.1211, 0.4936, 0.9448], ["Al", 0.1742, 0.0992, 0.8802], ["Al", 0.8523, 0.6264, 0.6905], ["O", 0.1625, 0.8509, 0.9619], ["Al", 0.3438, 0.8309, 0.8436], ["O", 0.8972, 0.1316, 0.7664], ["Al", 0.6323, 0.9452, 0.8446], ["Al", 0.4245, 0.3346, 0.8747]]}, "definitions": "The barrier for holes is the channel's valence edge less the insulator's, and that for electrons is the insulator's conduction edge less the channel's. By our own rule, the glass's valence edge passes over one filled level for every 20 anions, which in oxides usually puts it 0.2 to 0.7 eV under the highest, and with nitrogen can put it further. Its conduction edge passes over up to as many empty levels that are spread over fewer than ten atoms.", "run_times": ["r²SCAN and HSE06 on the channel's crystal (8 atoms): 8 s on 16 vCPUs (Intel Xeon).", "melt, quench and vibrations of the glass with PET-MAD, 6 runs (132 atoms): 2,837 to 5,105 s each on 4 vCPUs (AMD EPYC).", "r²SCAN relaxation of the glass in the DFT code, 6 runs (132 atoms): 118 to 275 s each on 16 vCPUs (AMD EPYC).", "levels of the glass in the DFT code, once with HSE06 and twice with dielectric-dependent PBE0, 6 runs (132 atoms): 145 to 341 s each on 16 vCPUs (AMD EPYC, Intel Xeon).", "melt and quench of the insulator on the channel with PET-MAD, 10 runs (300 atoms): 827 to 1,998 s each on 16 vCPUs (AMD EPYC, Intel Xeon).", "r²SCAN relaxation of the stack in the DFT code, 10 runs (396 atoms): 160 to 632 s each on 16 vCPUs (Intel Xeon)."]}